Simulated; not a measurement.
{"formula": "Pd5AlTe", "space_group": "P4/mmm", "property": "Bader charges", "method": {"name": "r²SCAN, with Bader's analysis of the density", "program": "our DFT code", "known_error": "In our tests on over 100 crystals, our DFT code's and VASP's mean charges of an element differed by 0.01 e in the median, and by about 0.3 e at most, in perchlorates, where our DFT code's match a calculation with all the electrons."}, "notes": ["A Bader charge is not an oxidation state: in a salt it's usually smaller, and in an alloy it also counts how the atoms share the space.", "Our own script averages the atoms' charges, and gives any maximum of the density on a bond between two like atoms of a non-metal or metalloid to those atoms.", "Electrons between the atoms, as in an electride, count as an atom's unless the density has a maximum there.", "The values leave out spin–orbit coupling."], "values": {"mean_charges_e": {"Pd": -0.39, "Al": 1.75, "Te": 0.21}, "mean_basin_volumes_Å3": {"Pd": 17.6, "Al": 7.3, "Te": 21.6}}, "structure": {"cell": {"a": 4.011, "c": 7.267}, "sites": [["Pd", "1a", 0, 0, 0], ["Pd", "4i", 0, 0.5, 0.2509], ["Al", "1c", 0.5, 0.5, 0], ["Te", "1b", 0, 0, 0.5]], "relaxed_in": "r²SCAN", "starting_structure": "a calculated one, made by putting other elements into a structure from the Materials Project or the Crystallography Open Database and relaxing it with the learned potential PET-OMat"}, "ground_state": {"method": "r²SCAN", "program": "our DFT code", "energy_above_hull_meV_per_atom": 13, "magnetic_order": "none"}, "run_times": {"this_property": ["Our DFT code, r²SCAN single point with Bader charges (7 atoms, 720 k-points): 17 s on 4 vCPUs (AMD EPYC)."]}}